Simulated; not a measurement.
{"formula": "Co7Ge4", "space_group": "P-6m2", "property": "surface energy and work function", "of": {"face": "(1 0 -1 0)", "terminations": ["CoGe2, with Co2Ge2 at 1.12 Å beneath it as cut", "4 Co, with Co2Ge2 at 1.12 Å beneath it as cut"]}, "method": {"name": "r²SCAN on a slab", "program": "dft", "known_error": "In our r²SCAN tests on four faces of Fe and Ni, work functions were 0.25 to 1.0 eV too low, and Fe's mean surface energy matched measurement; other magnets' are untested."}, "notes": ["The slab was started in the crystal's magnetic order, and no other was tried at the face.", "The surface stress is rough: in our test on one face of a metal, it went from 0.8 to 1.9 N/m with the mesh and the thickness.", "The moments are sizes, for each element's outermost atoms, however deep those lie. Each is within a sphere whose radius is about 0.4 of its atom's shortest bond, so a change in that bond at the face changes the value by that alone.", "The cut breaks 37.9 Co–Ge (2.28 to 2.70 Å) and 20.2 Co–Co (2.57 to 2.66 Å) bonds per nm², for the two new faces together.", "The slab's two sides differ, so its energy and stress are their means, and any pair of numbers is in the order of the terminations.", "The slab is bare and stoichiometric. A learned potential (PET-OMat) chose its cut and starting positions, from which r²SCAN relaxed it, with its middle held. A reconstruction may have been missed, and no other thickness was tried.", "The remaining notes are on the crystal's structure and ground state.", "r²SCAN puts the magnetic metals Cr, Fe and Co too low in energy beside many of their compounds, so one that has been made can seem unstable, most of all where that element is among its competing phases.", "r²SCAN can give a metal moments that are too large, or that the real one lacks, and can choose the wrong order."], "caution": "Some of these results are doubtful; see the notes after them.", "values": {"mean_surface_energy_J_per_m2": 1.67, "work_function_eV": [4.38, 4.93], "mean_tensile_surface_stress_averaged_over_directions_N_per_m": 2.2, "outer_atoms_move_out_from_slab_middle_A": [{"Co": -0.06, "Ge": 0.0}, {"Co": {"least": -0.33, "greatest": -0.06}}], "moment_within_spheres_of_topmost_atoms_μB": [{"Co": 1.32}, {"Co": 1.79}], "their_moment_within_spheres_in_the_crystal_μB": [{"Co": 0.2}, {"Co": {"least": 1.36, "greatest": 1.87}}]}, "structure": {"cell": {"a": 3.963, "c": 9.906}, "sites": [["Co", "1a", 0, 0, 0], ["Co", "2h", "1/3", "2/3", 0.1284], ["Co", "2h", "1/3", "2/3", 0.3818], ["Co", "2i", "2/3", "1/3", 0.2651], ["Ge", "1e", "2/3", "1/3", 0], ["Ge", "1f", "2/3", "1/3", 0.5], ["Ge", "2g", 0, 0, 0.242]], "relaxed_in": "r²SCAN", "starting_structure": "a calculated one from the Alexandria database", "slab": {"atoms": 44, "thickness_A": 13.6, "surface_cell": {"a": 4.0, "b": 9.91, "gamma": 90.0}}}, "ground_state": {"method": "r²SCAN", "program": "dft", "energy_above_hull_meV_per_atom": 115, "magnetic_order": "antiferromagnetic", "kind_of_order_is_decided_in_this_method": false}, "notes_on_the_results": {"notes": ["Relaxing moves Ge atoms by up to 1.2 Å, so the values are of a face that has rearranged, and may no longer end as it was cut.", "Another cut of this face, which the learned potential puts about as low or lower, wasn't calculated to the end or failed a check.", "The remaining notes are on the crystal's structure and ground state.", "The magnetic order is undecided, since the lowest states are too close to rank with confidence.", "In its magnetic order, a distortion strains the crystal by up to 0.8% and shifts atoms by up to 0.03 Å, which is averaged out in the structure that is given."]}, "run_times": {"this_property": ["The learned potential PET-OMat, first guess at the structure, which DFT may not use (22 atoms): 9 s on 4 vCPUs (Intel Xeon).", "The learned potential PET-OMat, screening and relaxations of candidate slabs, 4 runs (at most 96 atoms): from 80 s (1 face) to 7.4 min (8 faces) on 16 vCPUs (AMD EPYC), summing to 15 min.", "r²SCAN relaxation in a fixed cell, 6 runs (spin-polarised, cell with vacuum): from 4.4 min (44 atoms, 60 k-points, 5 steps) to 77 min (88 atoms, 20 k-points, 21 steps) on 16 vCPUs, summing to 3.4 h.", "r²SCAN single point, 11 runs (spin-polarised): from 2.2 min (22 atoms, 840 k-points) to 28 min (88 atoms, 42 k-points, cell with vacuum) on 16 vCPUs, summing to 1.9 h.", "Together these used 89 vCPU-hours.", "These runs were for 6 cuts of its faces together."]}}